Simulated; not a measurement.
{"formula": "Li5FeSi2O8", "space_group": "C2", "property": "magnetic ground state among collinear orders", "method": {"name": "r²SCAN+U (U = 2.5 eV on Fe)", "program": "dft", "known_error": "On oxides and halides with a U in our tests, it told rightly whether a magnet has a net moment or is an antiferromagnet in 158 of 184, missed measured ordered moments by 0.3 μB on average, and gave an order to 10 of 11 that really have none. Its competing phases and elements may have used any of our builds. Put on one zero, their energies agreed within 0.13 meV per atom in nine of ten, but about one magnetic run in fifty ended in another state."}, "notes": ["The moments are spins alone, and a site's is that within a sphere whose radius is about 0.4 of its atom's shortest bond.", "A label such as O2 counts that element's sites, in the structure's order.", "In our tests on oxides, the gap in r²SCAN with a U missed measured ones by 0.5 eV on average, and was about as often too wide as too narrow."], "caution": "Some of these results are doubtful; see the notes after them.", "values": {"magnetic_order": "antiferromagnetic", "kind_of_order_is_decided_in_this_method": true, "net_moment_μB_per_formula_unit": 0.0, "site_moments_μB": {"Fe": [3.8, -3.8], "O2": [0.13, -0.13], "O3": [0.13, -0.13]}, "list_of_orders": [{"order": "the ground state's order (spins opposed in all of the Fe–Fe pairs at 5.18 Å and all at 6.22 Å)", "energy_meV_per_magnetic_atom": -1.4}, {"order": "spins opposed in all of the Fe–Fe pairs at 5.18 Å and none at 6.22 Å", "energy_meV_per_magnetic_atom": -1.0}, {"order": "spins opposed in half of the Fe–Fe pairs at 5.18 Å and all at 6.22 Å", "energy_meV_per_magnetic_atom": -0.9}, {"order": "spins opposed in half of the Fe–Fe pairs at 5.18 Å and none at 6.22 Å", "energy_meV_per_magnetic_atom": -0.5}, {"order": "parallel spins", "energy_meV_per_magnetic_atom": 0}]}, "structure": {"cell": {"a": 7.275, "b": 7.38, "c": 6.224, "beta": 90.51}, "sites": [["Li", "2a", 0, 0, 0], ["Li", "2a", 0, 0.351, 0], ["Li", "2b", 0, 0.3674, 0.5], ["Li", "4c", 0.1857, 0.6548, 0.7634], ["Fe", "2b", 0, 0.9947, 0.5], ["Si", "4c", 0.1745, 0.6644, 0.2436], ["O", "4c", 0.0299, 0.5004, 0.25], ["O", "4c", 0.0439, 0.8513, 0.2587], ["O", "4c", 0.1955, 0.1631, 0.5329], ["O", "4c", 0.1974, 0.1712, 0.9639]], "relaxed_in": "r²SCAN+U (U = 2.5 eV on Fe)", "starting_structure": "a calculated one from the Alexandria database"}, "ground_state": {"method": "r²SCAN+U", "program": "dft", "energy_above_hull_meV_per_atom": 24}, "notes_on_the_results": {"notes": ["By their coarse meshes of k-points, the list's energies can be several meV off.", "Spins are opposed in all of the Fe–Fe pairs at 5.18 Å and in all at 6.22 Å.", "This is the lowest state found from seven collinear starts. The list's distances and energies, per Fe, are from rougher runs with fewer k-points, on the structure relaxed from parallel spins. With the full k-points, and relaxed only where that promised a gain, this state lies 1.4 meV per Fe below parallel spins. Relaxing this order promised next to no gain, so its structure is the one to which the parallel start relaxed. The list leaves out further states, from −0.3 up."]}}